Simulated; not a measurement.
{"formula": "Y3RhB7", "space_group": "Cmcm", "property": "orbital make-up of the electronic states", "method": {"name": "r²SCAN, with Löwdin's projections of the states", "program": "our DFT code", "known_error": "In our tests on 61 crystals, our DFT code and VASP agreed within 0.05 eV on a centre and 1 point on a share nine times in ten, but another choice of orbitals often changes a share by 10 to 60% of itself, and typically moves a centre by 0.1 eV, or by 0.3 for an early metal's d and 0.7 for a metal's p."}, "notes": ["Our DFT code projects the states on free atoms' orbitals, made orthogonal by Löwdin's method, and our own script averages over energy, so counts and shares are approximate.", "A shell's centre is the mean energy of the middle 80% of its filled states, over all its element's atoms, and its marks are the means around their 10% and 90% points. Its count includes its share of the bonds, so a formally empty shell has one too.", "Energies are from the Fermi level, and states are counted down to −12 eV, or −17 for Y 4d and B 2p. A shell may have gaps between its marks, so its centre is a mean and needn't be a level. Weight in a distant band can pull a mark far out, and the centre too.", "Densities of states are of both spins, and are converged to about 5%, except beside narrow peaks and in dips. Those at the Fermi level are averaged over about 0.1 eV, so beside a steep edge they take in its tail.", "The rest of the states lies in shells that aren't named, such as most elements' outer s, or in no orbital, as between the atoms. Most metals' empty p shells aren't projected on, so their neighbours' counts and shares take in part of that weight.", "The d shell of Y is wide enough to take in part of the neighbours' states, so its weight in the filled states and at the Fermi level can be too high."], "values": {"filled_shells": {"Y 4d": {"electrons_per_atom": 2.0, "centre_eV": -3.32, "lower_mark_eV": -8.8, "upper_mark_eV": -0.4}, "Rh 4d": {"electrons_per_atom": 7.9, "centre_eV": -4.29, "lower_mark_eV": -7.3, "upper_mark_eV": -2.1}, "B 2p": {"electrons_per_atom": 2.4, "centre_eV": -4.25, "lower_mark_eV": -8.8, "upper_mark_eV": -1.7}}, "states_at_the_fermi_level_per_eV_per_atom": 0.22, "mean_states_per_eV_per_atom_in_ranges_from_the_fermi_level": {"−1.5 to 0 eV": 0.19, "−0.3 to 0 eV": 0.19, "0 to 0.3 eV": 0.32, "0 to 1.5 eV": 0.32}, "shares_at_the_fermi_level_percent": {"Y 4d": 50, "B 2p": 26, "Rh 4d": 18, "the rest": 6}, "states_at_the_fermi_level_per_eV_per_atom_of_its_element": {"Y 4d": 0.41, "Rh 4d": 0.44, "B 2p": 0.09}}, "structure": {"cell": {"a": 3.496, "b": 15.765, "c": 9.381}, "sites": [["Y", "4c", 0, 0.2464, 0.25], ["Y", "8f", 0, 0.1064, 0.5602], ["Rh", "4c", 0, 0.0538, 0.25], ["B", "4c", 0, 0.4574, 0.25], ["B", "8f", 0, 0.2728, 0.5345], ["B", "8f", 0, 0.3681, 0.6517], ["B", "8f", 0, 0.4792, 0.5968]], "relaxed_in": "r²SCAN", "starting_structure": "a calculated one from the Alexandria database"}, "ground_state": {"method": "r²SCAN", "program": "our DFT code", "energy_above_hull_meV_per_atom": 55, "magnetic_order": "none"}, "notes_on_the_results": {"notes": ["Within 1.5 eV of the Fermi level the density of states, per eV and atom and averaged over about 0.1 eV, is highest (0.40) at +0.30 eV. Within 1.5 eV of the Fermi level it is lowest (0.066) at −1.30 eV."]}, "run_times": {"this_property": ["Our DFT code, r²SCAN single point with density of states (22 atoms, 400 k-points, 2,527-point k-mesh for the density of states): 68 s on 16 vCPUs (AMD EPYC)."]}}